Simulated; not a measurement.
{"formula": "CrRu4Al3", "space_group": "P4/mmm", "property": "magnetic ordering temperature, exchange couplings and magnons", "method": {"name": "r²SCAN linear response, with a classical Monte Carlo", "program": "The DFT code and UppASD 6.0.2"}, "notes": ["The spins are turned slightly, with all the electrons free to relax, and the energy is mapped on E = −Σ J e·e over pairs of unit vectors, so a positive J favours parallel spins.", "The Curie–Weiss temperature is much rougher than an ordering temperature, and can have the wrong sign where couplings compete.", "A coupling's neighbours are the number of such pairs that an atom of its first site has, on average.", "An element's sites are numbered as they come in the structure.", "The remaining notes are on the crystal's structure and ground state.", "r²SCAN puts the magnetic metals Cr, Fe and Co too low in energy beside many of their compounds, so one that has been made can seem unstable, most of all where that element is among its competing phases.", "r²SCAN can give a metal moments that are too large, or that the real one lacks, and can choose the wrong order."], "caution": "Some of these results are doubtful; see the notes after them.", "structure": {"cell": {"a": 2.965, "c": 12.006}, "sites": [["Cr", "1a", 0, 0, 0], ["Ru", "2h", 0.5, 0.5, 0.1232], ["Ru", "2h", 0.5, 0.5, 0.3742], ["Al", "1b", 0, 0, 0.5], ["Al", "2g", 0, 0, 0.2528]], "relaxed_in": "r²SCAN", "starting_structure": "a calculated one from the Alexandria database"}, "values": {"neel_temperature_K": 288, "mean_field_temperature_K": 450, "curie_weiss_temperature_K": 424, "model_keeps_the_order": true, "magnon_bandwidth_meV": 290, "mean_spins_with_what_they_induce_μB": {"Cr": 1.4}, "chief_couplings": [{"pair": "Cr–Cr", "distance_Å": 2.97, "neighbours": 4, "spins": "parallel", "J_meV": 26.2}, {"pair": "Cr–Cr", "distance_Å": 4.19, "neighbours": 4, "spins": "parallel", "J_meV": -3.1}, {"pair": "Cr–Cr", "distance_Å": 5.93, "neighbours": 4, "spins": "parallel", "J_meV": 7.4}, {"pair": "Cr–Cr", "distance_Å": 6.63, "neighbours": 8, "spins": "parallel", "J_meV": -1.2}, {"pair": "Cr–Cr", "distance_Å": 8.39, "neighbours": 4, "spins": "parallel", "J_meV": -1.3}, {"pair": "Cr–Cr", "distance_Å": 12.37, "neighbours": 8, "spins": "opposed", "J_meV": -0.26}]}, "ground_state": {"method": "r²SCAN", "program": "dft", "energy_above_hull_meV_per_atom": 14, "magnetic_order": "antiferromagnetic", "kind_of_order_is_decided_in_this_method": false}, "notes_on_the_results": {"notes": ["In this calculation it is a metal. The moment on Ru1 (0.26 μB) counts as induced, and not as a spin. Induced moments are by Hirshfeld's partitioning.", "All of one atom's couplings add up to: Cr +116 meV. In such a sum each counts as positive where it favours this order. The model fades them out between 12 and 24 Å, and each sum is of the faded ones, though the chief couplings are given whole. In the model, parallel spins lie 3.4 meV per spin above this order, with the structure held.", "In the model this order is stable against every small turn, so no spiral, canting or other order lies lower.", "The magnons are from linear spin-wave theory without anisotropy, and long waves travel at 13 km/s in the fastest direction. The long waves' speed in the slowest direction couldn't be settled. But the long waves depend too much on distant couplings for that to be given as a value. The higher magnons would be broadened by the electrons' spin flips.", "The response is on a k-mesh of 450 points, with a smearing of 0.1 eV.", "A metal's distant couplings converge slowly. In our test on 142 metals of up to 16 atoms, by the force theorem, a k-mesh 1.5 times as fine, with the couplings faded out by 36 Å, changed the mean-field temperature by a median 1%. It changed those stiffnesses and magnon speeds that we would give as values by a median 3%, and one in ten by over 14%, and it reversed the order's stability against small turns in 9 of the metals.", "With all its spins parallel, the crystal lies 0.84 meV per spin above this order in r²SCAN, which is far less than in the model. The long magnons' speed rests on that energy, so the model's is doubtful.", "The remaining notes are on the crystal's structure and ground state.", "The magnetic order is undecided, since the lowest states are too close to rank with confidence."]}, "run_times": {"this_property": ["r²SCAN single point (16 atoms, 98 k-points, spin-polarised, light settings): 10 s on 4 vCPUs (AMD EPYC).", "r²SCAN single point with exchange couplings (16 atoms, 450 k-points, spin-polarised): 15 min on 8 vCPUs (Intel Xeon).", "UppASD, classical Heisenberg Monte Carlo temperature scan with the model's ground state and spin waves (2 spins and 510 couplings per cell, supercells of some thousands of spins): 9.1 min on 2 vCPUs (AMD EPYC).", "Together these used 2.3 vCPU-hours."]}}